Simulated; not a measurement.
{"formula": "MgCdTe2", "space_group": "Pmc2_1", "property": "point defect", "of": {"defect": "Tb on Cd's site"}, "method": {"name": "r²SCAN+rVV10 supercell at one k-point, searched from several starting structures in PBEsol, corrected for its size, and set against HSE06's band edges, with the 4f electrons of Tb held in the core, as many as Tb³⁺ has", "program": "VASP 6.6.1, with our DFT code for the band edges and the permittivity, and pydefect 0.10.1 for the correction", "known_error": "This sort of defect wasn't checked systematically, but donors' levels deeper than 0.1 eV were 0.4 eV from measured ones on average, and anion vacancies' 0.6 eV; any level at which the 4f shell of Tb gains or loses an electron is missing, and so is any charge that needs one; formation energies were 0.5 eV off for Schottky and Frenkel pairs, nearly all in halides, and a like calculation of neutral oxygen vacancies was 0.8 eV off."}, "notes": ["Charges from +1 to −1 were calculated, in a supercell of 48 atoms whose images lie 10.9 Å apart. There, at one mean-value k-point, away from Γ, VASP relaxed ten defect structures with PBEsol, and then, with r²SCAN+rVV10, the best at each charge that the defect held. A relaxation stops, often at its first step in the second functional, once it is predicted to gain under 4 meV more in the first or 8 meV in the second, and that gain is counted. One that runs out of steps may have up to 50 meV left. The size correction (after Kumagai and Oba) uses a static permittivity of 8.3 to 8.8 by axis.", "This Tb has its usual valence at a charge of +1, so at −1 the last electrons may be trapped on the host's atoms beside it. Only the nearest neighbours are listed, so longer bonds may be left out. HSE06 often makes so wide a gap too narrow, by a few tenths of an eV or, in the widest, by over 2 eV, so levels may lie further from one edge or both than is given, and one just inside the true gap may be missed. The edges' error also passes into the formation energies of charged states, and of those with a shallow or localised carrier.", "The remaining notes are on the crystal's structure and ground state.", "The gap in r²SCAN+rVV10 is typically 20 to 30% too narrow, by our tests.", "With spin–orbit coupling a gap in r²SCAN+rVV10 is usually too narrow, so it needn't be nearer the real one than the gap without."], "caution": "Some of these results are doubtful; see the notes after them.", "structure": {"cell": {"a": 4.588, "b": 7.908, "c": 7.498}, "sites": [["Mg", "2a", 0, 0.1665, 0], ["Cd", "2b", 0.5, 0.3332, 0.4986], ["Te", "2a", 0, 0.1639, 0.6283], ["Te", "2b", 0.5, 0.3293, 0.1211]], "relaxed_in": "r²SCAN+rVV10", "starting_structure": "a calculated one from the Alexandria database"}, "values": {"host_band_gap_eV": 2.42, "stable_charges": [1, -1], "transition_levels": [{"charges": "+1/-1", "above_valence_band_eV": 2.17, "below_conduction_band_eV": 0.24}], "formation_energy_with_fermi_level_at_valence_band_top_eV": {"+1": -0.25, "-1": 4.1}, "formation_energy_with_fermi_level_in_mid_gap_eV": 0.96, "growth_for_these_energies": {"favours_the_defect": "most", "chemical_potentials_from_elements_at_0_K_eV": {"Tb": -2.66, "Cd": 0.0}, "in_equilibrium_with": ["elemental Cd", "solid MgTe from the Materials Project", "solid Tb₂Te₃ from the Materials Project"]}}, "ground_state": {"method": "r²SCAN+rVV10", "program": "our DFT code", "energy_above_hull_meV_per_atom": 4, "magnetic_order": "none"}, "notes_on_the_results": {"notes": ["Aligned by the mean electrostatic potential, HSE06's valence-band top lies 0.25 eV below r²SCAN+rVV10's, and its conduction-band bottom 0.11 eV above r²SCAN+rVV10's, whose gap is 2.06 eV with the supercell's settings. These values leave out spin–orbit coupling, which narrows the ground state's gap by 0.25 eV. Unless it is said below, a deep level stays put while those edges move, so its depth changes by that edge's shift.", "The level (+1/−1) takes more than one electron at once (negative U), and there the charge 0 lies 0.21 eV higher with its electron self-trapped (and its self-interaction taken out).", "At a charge of +1, it has 4 Te at 2.95 Å, where Cd had 4 Te at 2.83 Å. At a charge of −1, it has 4 Te at 2.94 to 3.07 Å and 1 Cd at 3.00 Å, where Cd had 4 Te at 2.83 Å, and lies 0.3 Å off the site, and one Cd atom has moved 2.0 Å towards the defect's site.", "These energies put the crystal 4 meV per atom above its competing phases of other formulas, which is within the functional's error, so it is taken as level with them, which narrows the chemical potentials' range or fixes them.", "At a charge of −1 at least one starting structure didn't settle, or rearranged the whole cell, and is left out. The 4f electrons of Tb are held in the core, so any band edge, level or trapping that they would bring is left out.", "These further numbers aren't settled. The distortion that traps the electron costs 0.18 eV, so that its light would peak at 2.20 eV.", "With the Fermi level at the valence-band top, the formation energy is 2.13 eV at a charge of 0. By these runs that charge is never stable.", "With the Fermi level less than 0.25 eV above the valence-band top its energy is below zero, so it would form until it had pushed the Fermi level back.", "Another form of this crystal is 1 meV per atom lower, so this one may be unstable to a distortion that this supercell can't hold."]}, "run_times": {"this_property": ["Our DFT code, r²SCAN single point, 2 runs (8 atoms): 8 s (45 k-points) and 16 s (144 k-points) on 4 vCPUs (AMD EPYC).", "Our DFT code, r²SCAN single point with band energies, 3 runs (8 atoms): from 9 s (45 k-points, bands at 4 k-points) to 16 s (45 k-points, bands at 48 k-points) on 4 vCPUs (AMD EPYC), summing to 37 s.", "Our DFT code, HSE06 single point with band energies (8 atoms, 45 k-points, bands at 2 k-points): 67 s on 16 vCPUs (AMD EPYC).", "Our DFT code, r²SCAN DFPT Γ-point phonons, permittivity and Born charges with their ground state (8 atoms, 54 k-points, 128-point k-mesh for the density and further k-points of its own for the field's response): 78 s on 16 vCPUs (AMD EPYC).", "pydefect, finite-size charge corrections, 13 runs: 2 s each on 4 vCPUs, summing to 26 s.", "Its runs, timed or not, include those on the perfect crystal, and any on an element, but not those behind its hull of competing phases."]}}